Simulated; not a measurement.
{"what": "Modifying a surface, as before an etch: added H, on bare diamond(100), with symmetric dimers (2×1)", "coverage": "8 H atoms in the cell, which is 7.9 per nm², or 1/2 for each (1×1) cell of the unreconstructed face", "series": "The coverage changes, through 2, 4, 8, 12, 16, 20 and 24 in the cell.", "method": "Plane-wave PAW DFT in our DFT code, with a smooth cutoff centred on 570 eV, a Γ-centred 3×3 mesh, a dipole correction, and Gaussian smearing of 0.02 eV, extrapolated to zero. Slabs and gases were relaxed in r²SCAN+rVV10. RPBE, rev-vdW-DF2 and HSE06 are single points on the r²SCAN+rVV10 structures and lattice, and of those only rev-vdW-DF2 has dispersion. The cell keeps the untreated lattice, so a modified layer can be strained. Energies have no zero-point, thermal or spin–orbit terms, and none is a barrier. Each slab's energy had a search for lower electronic states, spin-polarised ones included (a lighter one in HSE06). Each gas is the lowest of a few shapes, in each functional's own lowest spin, which needn't be the measured ground state.", "starting_surface": "C₁₂₈H₁₆, over 101.2 Å². The slab was cut from the bulk crystal, with 8 atomic layers and a back of H-ended dimers. The lowest 3 layers and their H are held. In r²SCAN+rVV10 this slab is slightly lower with weak magnetic moments, which may be an artefact of the functional.", "search": "Basin hopping with short anneals, on the learned potentials PET-MAD-XS and PET-MAD-S (1.6), which have no spin, tried 12,236 structures, with the added atoms on the surface, in its bonds and beneath it. The lowest structures with other added elements were also tried here, first on a learned potential. The surface's own atoms could move, but none was added or lost. A structure didn't count if a molecule had come off (but for a hydride that hydrogen bonds hold), if two like added atoms had bonded, if one lay among the held atoms, or if it stood over 6 Å above the starting top. DFT calculated 10 of them and relaxed 4, with PET-MAD-S choosing the optimiser's steps. The lowest in this cell needn't be the real surface's form, nor one that it can reach.", "known_errors": "This kind's check against measurements passed for structures, and missed for energies and levels. In r²SCAN+rVV10, 25 bond lengths of adatoms on metals, Si and Ge were off by a mean 1.3% (0.03 Å), and the commonest site was right in all 30 layers, though for I on Ni(100) the lowest structure was a rebuilt one, and not the measured overlayer. It overbound H, O, Cl and I on metals by a mean 12% of the bond to the free atom (0.41 eV in 14 cases, against a mark of 8%), and by 28% in the four with a halogen. On those 14, rev-vdW-DF2 erred by 12% and RPBE by 5%. They take the lowest calculated coverage, which can be below the measured one. In r²SCAN+rVV10, eight changes of a work function, ionisation energy or electron affinity were off by a mean 38% (0.51 eV, against a mark of 25%), and 11 of 12 measured signs were right. The largest error was 87% (2.6 eV), for O on diamond, where the search found a rebuilt layer that the real surface needn't have. No binding energy was checked on a semiconductor. Against nine measured enthalpies of reactions among main-group gases, the bare electronic energies were off by a mean 2% (0.16 eV) in r²SCAN+rVV10, 8% in RPBE, 5% in rev-vdW-DF2 and 2% in HSE06. Against four of tungsten's fluorides, which also lack spin–orbit coupling, r²SCAN+rVV10 overbound by a mean 7% (0.9 eV). Removal energies haven't been checked against measurements, and aren't etch rates. They can jump by several eV between coverages, with how well the hole heals. Of about 1,600 whose remaining atoms another calculation also reached, a fifth were over 10% lower with the rest in its lowest known form. RPBE's removal energies can be far below the others'. In one test each on Si, TiN and HfO₂, relaxing the slabs in RPBE at its own volume raised them by 1, 5 and 19% (up to 0.65 eV), which closed under a fifth of that difference. A second search, twice as hard and from another seed, ended over 0.05 eV a cell above or below the first in 3 of 78 plain overlayers, and in 33 of 76 rebuilt layers. Those 33 differed by a median 3% of the mean reaction energy (0.04 eV), and four by over 10%. On the same structures and one k-point, VASP differed from our DFT code by a mean 0.7% in both 173 reaction energies (0.01 eV) and 100 removal energies (0.03 eV).", "lowest_structure_in_r²SCAN+rVV10": "The added atoms lie on the surface, and break none of its back bonds.", "reaction_energies_eV (negative is downhill)": [{"reaction": "1/2 H₂(g) → H(surface)", "mean_from_the_starting_surface": {"r²SCAN+rVV10": -2.06, "RPBE": -1.86, "rev-vdW-DF2": -1.94, "HSE06": -2.11}, "methods_on_its_sign": "they agree", "mean_from_4_to_8_in_the_cell": {"r²SCAN+rVV10": -2.05, "RPBE": -1.84, "rev-vdW-DF2": -1.93, "HSE06": -2.1}}, {"reaction": "H(g) → H(surface)", "mean_from_the_starting_surface": {"r²SCAN+rVV10": -4.4, "RPBE": -4.15, "rev-vdW-DF2": -4.37, "HSE06": -4.38}, "methods_on_its_sign": "they agree"}], "taking_off_an_atom": {"about": "The energy to take one atom of the surface into the gas, alone or with ligands from within 5 Å. PET-MAD-S ranked up to 12 unlike atoms that have enough within that reach, mostly with only their own and the nearest others, and DFT relaxed what the easiest of those left behind. That had no further search, so each value is an upper bound on its reaction's energy in this cell. A lone atom was taken from a modified site. Bonds and moves are net changes, since a like atom can drop into the hole. Only these products were tried.", "from_this_surface": [{"leaves_as": "CH(g)", "its_unpaired_electrons_in_r²SCAN+rVV10": 1, "energy_eV": {"r²SCAN+rVV10": 10.15, "RPBE": 9.76, "rev-vdW-DF2": 10.5, "HSE06": 10.6}, "methods_on_the_sign": "they agree", "bonds_cut": {"C–C": 3}, "its_ligands": "It had 1 of its 1 ligand already.", "atoms_tried": 4, "largest_move_of_the_rest_Å": 0.41, "doubts": ["Some of these results are doubtful; see the notes after them."], "notes_on_the_results": {"doubts": ["In r²SCAN+rVV10 the program warned of: unconfirmed state.", "In RPBE the program warned of: unconfirmed state.", "In rev-vdW-DF2 the program warned of: unconfirmed state."]}}, {"leaves_as": "CH₂(g)", "its_unpaired_electrons_in_r²SCAN+rVV10": 2, "energy_eV": {"r²SCAN+rVV10": 10.04, "RPBE": 9.52, "rev-vdW-DF2": 10.31, "HSE06": 10.45}, "methods_on_the_sign": "they agree", "bonds_cut": {"C–C": 3, "C–H": 2}, "its_ligands": "It had none of its 2 ligands, and took 2 from other atoms.", "atoms_tried": 4, "largest_move_of_the_rest_Å": 0.55}, {"leaves_as": "CH₄(g)", "its_unpaired_electrons_in_r²SCAN+rVV10": 0, "energy_eV": {"r²SCAN+rVV10": 9.46, "RPBE": 8.78, "rev-vdW-DF2": 9.72, "HSE06": 9.9}, "methods_on_the_sign": "they agree", "bonds_cut": {"C–C": 3, "C–H": 4}, "its_ligands": "It had none of its 4 ligands, and took 4 from other atoms.", "atoms_tried": 4, "largest_move_of_the_rest_Å": 0.54}], "from_the_starting_surface": [{"leaves_as": "C(g)", "its_unpaired_electrons_in_r²SCAN+rVV10": 2, "energy_eV": {"r²SCAN+rVV10": 9.87, "RPBE": 9.75, "rev-vdW-DF2": 10.45, "HSE06": 10.34}, "methods_on_the_sign": "they agree", "bonds_cut": {"C–C": 3}, "atoms_tried": 3, "largest_move_of_the_rest_Å": 0.55, "doubts": ["Some of these results are doubtful; see the notes after them."], "notes_on_the_results": {"doubts": ["In r²SCAN+rVV10 the program warned of: unconfirmed state.", "In RPBE the program warned of: unconfirmed state.", "In rev-vdW-DF2 the program warned of: unconfirmed state."]}}]}, "the_modified_layer": {"about": "All in r²SCAN+rVV10, as means over each group. For the surface's own atoms, two numbers are the values before and after the modification. Bonds are judged by distance. A back bond joins two of the starting surface's atoms, other than H and terminal groups, and counts as broken once it's 25% longer or another atom has gone into it. ICOHP (more negative for a stronger covalent bond, and not a bond energy) and the bond order ICOBI come from our DFT code's own, still provisional projection, and compare only between bonds of the same elements. Bader's charges are left out where their basins are in doubt. Löwdin's depend on the projection, and show only trends.", "added_atoms": [{"atoms": "8 H, bonded to 1 C", "height_over_those_Å": 1.0, "Bader_charge_e": 0.01, "Löwdin_charge_e": 0.19, "H–C": {"length_Å": 1.091, "ICOHP_eV": -8.31, "ICOBI": 0.91}}], "lowest_and_highest_added_atom_over_the_starting_top_Å": [1.1, 1.13], "mean_distance_to_the_nearest_like_added_atom_Å": {"H": 2.48}, "the_surface's_atoms": [{"atoms": "8 C, bonded to 1 H of the added atoms", "rise_Å": 0.12, "Bader_charge_e": [-0.04, 0.03], "change_of_Löwdin_charge_e": -0.14, "size_of_the_Hirshfeld_moment_μB": [0.26, 0], "back_bonds_an_atom": {"before": 3.0, "kept": 3.0}, "kept_back_bonds": {"to": "C", "length_Å": [1.469, 1.56], "ICOHP_eV": [-12.84, -10.17], "ICOBI": [1.185, 0.959]}}], "broken_back_bonds_in_the_cell": 0, "the_cell's_net_and_summed_absolute_moments_μB": {"before": [0.0, 4.2]}}, "levels_eV": {"about": "The edges are the highest filled and lowest empty levels on the mesh, from the vacuum over the top face. The whole slab's are often states of its untreated back. They are a thin slab's, which may be surface states, and aren't the bulk's ionisation energy or electron affinity.", "edges": {"r²SCAN+rVV10": {"before": {"whole_slab": [-5.97, -4.09]}, "after": {"whole_slab": [-5.21, -2.88]}}, "HSE06": {"before": {"whole_slab": [-6.35, -3.8]}, "after": {"whole_slab": [-5.62, -2.41]}}}, "rise_of_the_vacuum_level_over_the_held_atoms'_potential": {"r²SCAN+rVV10": -1.43, "RPBE": -1.47, "rev-vdW-DF2": -1.49, "HSE06": -1.5}}, "other_structures": {"others_that_r²SCAN+rVV10_relaxed_to_within_0.01_to_0.2_eV_a_cell": 2, "some_with_other_sites_or_bonds (which needn't be the next lowest)": [{"r²SCAN+rVV10_energy_above_this_one_eV_a_cell": 1.65, "added_atoms": "8 H bonded to 1 C. Broken bonds of the surface's own: 2. New ones: 2."}]}, "structure": {"about": "Relaxed in r²SCAN+rVV10, in Cartesian Å, and without its 64 deepest atoms.", "cell": [[10.062, 0.0, 0.0], [0.0, 10.062, 0.0], [0.0, 0.0, 27.0]], "added": ["H 0.00 3.76 10.16", "H 5.03 3.76 10.16", "H 2.52 8.80 10.16", "H 7.55 8.80 10.16", "H 2.52 6.32 10.13", "H 0.00 1.29 10.13", "H 7.55 6.32 10.13", "H 5.03 1.29 10.13"], "others": ["C 0.00 3.34 9.15", "C 5.03 3.34 9.15", "C 7.55 8.37 9.15", "C 2.52 8.37 9.15", "C 2.52 6.76 9.14", "C 7.55 6.76 9.14", "C 0.00 1.73 9.14", "C 5.03 1.73 9.14", "C 7.55 3.23 9.00", "C 2.52 3.23 9.00", "C 0.00 8.26 9.00", "C 5.03 8.26 9.00", "C 7.55 1.85 8.98", "C 5.03 6.88 8.98", "C 0.00 6.88 8.98", "C 2.52 1.85 8.98", "C 6.28 3.71 8.34", "C 8.82 3.71 8.34", "C 1.24 3.71 8.34", "C 3.79 3.71 8.34", "C 6.30 8.74 8.34", "C 8.79 8.74 8.34", "C 1.27 8.74 8.34", "C 3.76 8.74 8.34", "C 6.30 6.41 8.31", "C 1.27 6.41 8.31", "C 3.79 1.38 8.31", "C 8.82 1.38 8.31", "C 6.28 1.38 8.31", "C 8.79 6.41 8.31", "C 3.76 6.41 8.31", "C 1.24 1.38 8.31", "C 3.77 5.04 7.52", "C 6.29 5.04 7.52", "C 8.80 5.04 7.52", "C 1.26 5.04 7.52", "C 6.29 0.01 7.52", "C 8.80 0.01 7.52", "C 1.26 0.01 7.52", "C 3.77 0.01 7.52", "C 3.80 2.56 7.29", "C 6.27 2.56 7.29", "C 8.83 2.56 7.29", "C 1.23 2.56 7.29", "C 6.31 7.60 7.29", "C 8.78 7.60 7.29", "C 1.28 7.60 7.29", "C 3.75 7.60 7.29", "C 7.55 5.04 6.59", "C 2.52 5.04 6.59", "C 5.03 5.04 6.59", "C 5.03 0.01 6.59", "C 0.00 5.04 6.59", "C 0.00 0.01 6.59", "C 7.55 0.01 6.59", "C 2.52 0.01 6.59", "C 5.03 7.59 6.46", "C 7.55 2.56 6.46", "C 2.52 2.56 6.46", "C 0.00 7.59 6.46", "C 5.03 2.56 6.44", "C 0.00 2.56 6.44", "C 7.55 7.59 6.43", "C 2.52 7.59 6.43", "C 5.03 6.29 5.69", "C 0.00 6.29 5.68", "C 7.55 1.26 5.68", "C 2.52 1.26 5.68", "C 7.55 6.29 5.68", "C 2.52 6.29 5.68", "C 5.03 1.26 5.68", "C 0.00 1.26 5.68", "C 7.55 3.82 5.57", "C 2.52 3.82 5.57", "C 5.03 8.85 5.57", "C 0.00 8.85 5.57", "C 5.03 3.82 5.56", "C 0.00 3.82 5.56", "C 7.55 8.85 5.56", "C 2.52 8.85 5.56"]}, "run_times": ["r²SCAN+rVV10 relaxation of the starting surface in our DFT code, with other functionals' single points (144 atoms): 2,129 s on 16 vCPUs (AMD EPYC).", "r²SCAN+rVV10 relaxations of a gas in our DFT code, with other functionals' single points, 6 runs (1 to 5 atoms): 29 to 1,543 s each on 8 vCPUs (AMD EPYC).", "relaxations with the treatment undone, on the learned potential PET-MAD-S (1.6): 64 s on 16 vCPUs (Intel Xeon).", "r²SCAN+rVV10 relaxations of the surfaces that products leave behind, in our DFT code, with other functionals' single points, 3 runs (143 to 150 atoms): 2,890 to 12,690 s each on 16 vCPUs (AMD EPYC, Intel Xeon).", "HSE06 single points in our DFT code, from r²SCAN+rVV10's states, 2 runs (143 to 149 atoms): 88 to 146 s each on one H200.", "basin hopping on the learned potentials PET-MAD-XS and PET-MAD-S (1.6), 2 runs (152 atoms): 4,183 to 6,039 s each on 16 vCPUs (AMD EPYC).", "r²SCAN+rVV10 relaxations of a coverage's candidates in our DFT code, with other functionals' single points (152 atoms): 5,848 s on 16 vCPUs (AMD EPYC).", "relaxations with a learned potential, and not DFT (152 atoms): 1 s on one shared H100.", "HSE06 single points in our DFT code, from r²SCAN+rVV10's states (150 atoms): 59 s on one H100."]}